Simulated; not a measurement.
{"formula": "V2Rh3Cu", "space_group": "Cmmm", "property": "orbital make-up of the electronic states", "method": {"name": "r²SCAN, with Löwdin's projections of the states", "program": "our DFT code", "known_error": "In our tests on 61 crystals, our DFT code and VASP agreed within 0.05 eV on a centre and 1 point on a share nine times in ten, but another choice of orbitals often changes a share by 10 to 60% of itself, and typically moves a centre by 0.1 eV, or by 0.3 for an early metal's d and 0.7 for a metal's p."}, "notes": ["Our DFT code projects the states on free atoms' orbitals, made orthogonal by Löwdin's method, and our own script averages over energy, so counts and shares are approximate.", "A shell's centre is the mean energy of the middle 80% of its filled states, over all its element's atoms, and its marks are the means around their 10% and 90% points. Its count includes its share of the bonds, so a formally empty shell has one too.", "Energies are from the Fermi level, and states are counted down to −12 eV, or −17 for V 3d. A shell may have gaps between its marks, so its centre is a mean and needn't be a level. Weight in a distant band can pull a mark far out, and the centre too.", "Densities of states are of both spins, and are converged to about 5%, except beside narrow peaks and in dips. Those at the Fermi level are averaged over about 0.1 eV, so beside a steep edge they take in its tail.", "The rest of the states lies in shells that aren't named, such as most elements' outer s, or in no orbital, as between the atoms. Most metals' empty p shells aren't projected on, so their neighbours' counts and shares take in part of that weight.", "The remaining notes are on the crystal's structure and ground state.", "r²SCAN can give a metal moments that are too large, or that the real one lacks, and can choose the wrong order."], "caution": "The crystal's structure or ground state is in some doubt; see the notes after the results.", "values": {"filled_shells": {"V 3d": {"electrons_per_atom": 3.8, "centre_eV": -2.42, "lower_mark_eV": -4.9, "upper_mark_eV": -0.4}, "Rh 4d": {"electrons_per_atom": 8.3, "centre_eV": -3.21, "lower_mark_eV": -5.1, "upper_mark_eV": -1.1}, "Cu 3d": {"electrons_per_atom": 9.7, "centre_eV": -3.22, "lower_mark_eV": -4.7, "upper_mark_eV": -1.8}}, "states_at_the_fermi_level_per_eV_per_atom": 0.61, "mean_states_per_eV_per_atom_in_ranges_from_the_fermi_level": {"−1.5 to 0 eV": 0.89, "−0.3 to 0 eV": 0.63, "0 to 0.3 eV": 0.79, "0 to 1.5 eV": 1.22}, "shares_at_the_fermi_level_percent": {"V 3d": 50, "Rh 4d": 32, "Cu 3d": 4, "the rest": 13}, "states_at_the_fermi_level_per_eV_per_atom_of_its_element": {"V 3d": 0.92, "Rh 4d": 0.4, "Cu 3d": 0.15}}, "structure": {"cell": {"a": 3.923, "b": 11.58, "c": 3.494}, "sites": [["V", "4i", 0, 0.3334, 0], ["Rh", "2c", 0.5, 0, 0.5], ["Rh", "4j", 0, 0.1671, 0.5], ["Cu", "2a", 0, 0, 0]], "relaxed_in": "r²SCAN", "starting_structure": "a calculated one from the Alexandria database"}, "ground_state": {"method": "r²SCAN", "program": "our DFT code", "energy_above_hull_meV_per_atom": 40, "magnetic_order": "antiferromagnetic", "kind_of_order_is_decided_in_this_method": false}, "notes_on_the_results": {"notes": ["Within 1.5 eV of the Fermi level the density of states, per eV and atom and averaged over about 0.1 eV, is highest (1.81) at +0.80 eV. Within 1.5 eV of the Fermi level it is lowest (0.59) at −0.05 eV.", "The remaining notes are on the crystal's structure and ground state.", "The magnetic order is undecided, since the lowest states are too close to rank with confidence."]}, "run_times": {"this_property": ["Our DFT code, r²SCAN single point with density of states (12 atoms, 10×10×10 k-mesh, 18×18×18 k-mesh for the density of states, spin-polarised): 4.4 min on 16 vCPUs (Intel Xeon)."]}}